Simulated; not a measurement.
{"formula": "TeO2", "space_group": "Pbca", "property": "surface energy and band edges", "of": {"face": "(0 0 1)", "termination": "half a plane of Te, with half a plane of O at 0.48 Å, half a plane of O at 1.30 Å, half a plane of Te at 1.78 Å and Te at 2.55 Å beneath it as cut"}, "method": {"name": "r²SCAN+rVV10 on a slab, with HSE06 for the band edges that are marked so", "program": "dft", "known_error": "In our tests on ten faces, ionisation energies were on average 0.4 eV off in HSE06 and 0.8 in r²SCAN, and up to 1.1 and 1.7 too low (MgO), and seven faces' affinities 0.3 and 0.4 eV off on average, and up to 0.9 and 1.2; the surface energy is untested."}, "notes": ["The band edges are the crystal's own, and leave out the face's states in the gap.", "Layers, chains or molecules can stay where the learned potential left them, with forces under the limit, so the outer atoms' moves are unsure.", "The cut isn't flat, but goes round some atoms.", "The cut breaks no bond between nearest neighbours.", "The slab is bare and stoichiometric. A learned potential (PET-OMat) chose its cut and starting positions, from which r²SCAN+rVV10 relaxed it, with its middle held. A reconstruction may have been missed.", "The values leave out spin–orbit coupling.", "The remaining notes are on the crystal's structure and ground state.", "A crystal with this formula and space group has been made, but this one began from another, predicted structure, and needn't have the same arrangement of atoms.", "The gap in r²SCAN+rVV10 is typically 20 to 30% too narrow, by our tests."], "values": {"surface_energy_J_per_m2": 0.36, "ionisation_energy_eV": 5.36, "electron_affinity_eV": 2.31, "ionisation_energy_hse06_eV": 5.8, "electron_affinity_hse06_eV": 1.93, "gap_at_face_eV": 2.65, "empty_surface_states_below_conduction_bottom_eV": 0.4, "tensile_surface_stress_averaged_over_directions_N_per_m": 0.0, "outer_atoms_move_out_from_slab_middle_A": {"Te": -0.03}}, "structure": {"cell": {"a": 5.21, "b": 13.784, "c": 5.105}, "sites": [["Te", "8c", 0.1869, 0.1276, 0.0755], ["O", "8c", 0.0171, 0.2076, 0.3325], ["O", "8c", 0.1375, 0.5476, 0.3272]], "relaxed_in": "r²SCAN+rVV10", "starting_structure": "a calculated one from the Alexandria database", "slab": {"atoms": 72, "thickness_A": 15.3, "surface_cell": {"a": 5.21, "b": 13.78, "gamma": 90.0}}}, "ground_state": {"method": "r²SCAN+rVV10", "program": "dft", "energy_above_hull_meV_per_atom": 9, "magnetic_order": "none"}, "notes_on_the_results": {"notes": ["Another cut of this face gives 0.37 J/m².", "The remaining notes are on the crystal's structure and ground state.", "The crystal lies 9 meV per atom above another structure of this formula, a measured one (COD 1530871) in space group P4_32_12, whose strongest bonds, judged by their lengths, form a three-dimensional network."]}, "run_times": {"this_property": ["The learned potential PET-OMat, first guess at the structure, which DFT may not use (24 atoms): 11 s on 4 vCPUs (Intel Xeon).", "The learned potential PET-OMat, screening and relaxations of candidate slabs, 4 runs: from 52 s (at most 128 atoms, 1 face) to 10 min (at most 128 atoms, 13 faces) on 16 vCPUs (AMD EPYC), summing to 18 min.", "r²SCAN+rVV10 relaxation in a fixed cell, 10 runs (cell with vacuum): from 13 s (24 atoms, 16 k-points, 7 steps) to 60 s (120 atoms, 4 k-points, 5 steps) on 16 vCPUs (AMD EPYC), summing to 6.0 min.", "r²SCAN+rVV10 single point, 10 runs (cell with vacuum): from 12 s (72 atoms, 3 k-points) to 63 s (120 atoms, 8 k-points) on 16 vCPUs (AMD EPYC), summing to 4.3 min.", "r²SCAN+rVV10 single point, 8 runs: from 14 s (24 atoms, 9 k-points, cell with vacuum) to 23 s (24 atoms, 16 k-points, cell with vacuum) on 4 vCPUs (AMD EPYC), summing to 2.4 min.", "r²SCAN+rVV10 single point with band energies, 5 runs (cell with vacuum): from 36 s (48 atoms, 16 k-points, bands at 28 k-points) to 2.8 min (120 atoms, 8 k-points, bands at 18 k-points) on 16 vCPUs (AMD EPYC), summing to 6.7 min.", "r²SCAN+rVV10 single point with band energies (24 atoms, 18 k-points, bands at 1 k-point): 10 s on 4 vCPUs (AMD EPYC).", "HSE06 single point, 6 runs: from 14 s (24 atoms, 18 k-points) to 2.2 min (72 atoms, 3 k-points, cell with vacuum) on 16 vCPUs (AMD EPYC), summing to 5.0 min.", "Together these used 11 vCPU-hours.", "These runs were for 5 cuts of its faces together."]}}